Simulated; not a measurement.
{"formula": "C2H6ONCl", "space_group": "P2_1/m", "property": "band gap", "method": {"name": "HSE06, without phonons or spin–orbit coupling, but for the values that name the coupling", "program": "dft", "known_error": "In our tests on crystals of molecules or rare-gas atoms, HSE06's gap was 2 to 4.6 eV narrower than our G₀W₀'s and 3.8 narrower than one measured band gap, though 0.3 above one edge of absorption."}, "notes": ["HSE06's band edges were sought on its k-mesh, at points where the ground state's bands lie at or near their edges, and where its own levels pointed to a narrower gap. So a place that symmetry doesn't fix is usually taken from those bands, and is only rough.", "Coordinates of k are in the reciprocal axes of the conventional cell."], "values": {"band_gap_eV": 5.76, "gap_type": "indirect", "valence_top_at": "zone-boundary point k = (0, 0, 0.5)", "conduction_bottom_at": "near k = (0, 0.3, 0)", "least_direct_gap_eV": 5.92, "least_direct_gap_at": "near k = (0, 0.13, 0)", "band_gap_with_spin_orbit_eV": 5.75}, "structure": {"cell": {"a": 5.818, "b": 6.069, "c": 6.217, "beta": 103.84}, "sites": [["C", "2e", 0.1467, 0.25, 0.0353], ["C", "2e", 0.3176, 0.25, 0.8938], ["H", "2e", 0.0871, 0.25, 0.3403], ["H", "2e", 0.3892, 0.25, 0.3285], ["H", "2e", 0.4989, 0.25, 0.9934], ["H", "2e", 0.8783, 0.25, 0.7792], ["H", "4f", 0.2866, 0.1048, 0.7859], ["O", "2e", 0.9197, 0.25, 0.9483], ["N", "2e", 0.2131, 0.25, 0.2495], ["Cl", "2e", 0.7665, 0.25, 0.4701]], "relaxed_in": "r²SCAN+rVV10", "starting_structure": "a measured one from the Crystallography Open Database"}, "ground_state": {"method": "r²SCAN+rVV10", "program": "dft", "energy_above_hull_meV_per_atom": 119, "band_gap_eV": 4.74, "magnetic_order": "none"}, "notes_on_the_results": {"notes": ["The gap with spin–orbit coupling is HSE06's, less the 0.01 eV that the coupling takes from the gap in r²SCAN on this structure.", "The remaining notes are on the crystal's structure and ground state.", "Its volume ends 7% smaller and its cell's b ends 6% shorter than in the measured structure from which it began. The calculation leaves out thermal and zero-point expansion."]}, "run_times": {"this_property": ["HSE06 single point with band energies (22 atoms, 24 k-points, bands at 7 k-points): 10 s on 16 vCPUs (AMD EPYC).", "r²SCAN single point (22 atoms, 40 k-points): 7 s on 4 vCPUs (AMD EPYC).", "r²SCAN single point (22 atoms, 180 k-points): 6 s on 16 vCPUs (AMD EPYC).", "r²SCAN single point with band energies, 2 runs (22 atoms, 40 k-points): 5 s (bands at 125 k-points) and 5 s (bands at 54 k-points) on 16 vCPUs (AMD EPYC).", "r²SCAN+SOC single point with band energies (22 atoms, 40 k-points, with a search for the band edges over many further k-points): 7 s on 16 vCPUs (AMD EPYC).", "Together these used 9.3 vCPU-minutes.", "Of these, the runs added for a study of the band edges with spin–orbit coupling (methods run: r²SCAN, r²SCAN+SOC) used 6.6 vCPU-minutes.", "A calculation may also rest on runs that weren't added for it."]}}